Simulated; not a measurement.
{"formula": "Pt", "space_group": "I4/mmm", "property": "electric field gradients and quadrupole couplings", "method": {"name": "r²SCAN", "program": "dft", "known_error": "These runs use's own PAW data, which differ from the ground state's."}, "notes": ["The gradients are for atoms at rest. Vzz is the tensor's principal value of largest size.", "Spin–orbit coupling is left out, which can move the gradients at and beside Pt. In our tests it moved some heavy elements' by next to nothing, and Bi's in Bi₂Se₃ by over half.", "We haven't compared a gradient at Pt with measurement, so the known error doesn't cover it."], "caution": "Some of these results are doubtful; see the notes after them.", "structure": {"cell": {"a": 3.378, "c": 2.712}, "sites": [["Pt", "2a", 0, 0, 0]], "relaxed_in": "r²SCAN", "starting_structure": "a calculated one from the Alexandria database"}, "values": {"sites": {"Pt": {"Vzz_1e21_V_per_m2": -0.8, "asymmetry": 0.0, "Vzz_axis": "along c (towards a neighbouring Pt)"}}}, "ground_state": {"method": "r²SCAN", "program": "dft", "energy_above_hull_meV_per_atom": 0, "magnetic_order": "none"}, "notes_on_the_results": {"notes": ["At Pt, a coarser mesh of k-points changes the gradient by 10%.", "By Löwdin's projections in the DFT code, Pt's d orbitals hold 8.92 electrons, and dxy + dx²−y² − (dxz + dyz)/2 − dz² is +0.11, with z along the axis of Vzz. These counts move charge from anions to cations, so they compare only between sites with like neighbours, and to about 0.03 electron. A positive imbalance makes Vzz more positive, but uneven p orbitals, which aren't counted, often outweigh it.", "The gradient at Pt is what is left of large parts that cancel."]}, "run_times": {"this_property": ["r²SCAN single point with electric field gradients (1 atom, 41×41×41 k-mesh): 33 s on 4 vCPUs (Intel Xeon).", "r²SCAN single point with electric field gradients on a coarser k-mesh as a check (1 atom, 30×30×30 k-mesh): 6 s on 4 vCPUs (Intel Xeon).", "r²SCAN single point (1 atom, 24×24×24 k-mesh): 7 s on 4 vCPUs (AMD EPYC).", "Together these used 3.1 vCPU-minutes."]}}